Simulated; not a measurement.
{"material": "amorphous Zn₆₅In₃₀Ga₅ oxide", "family": "amorphous oxide semiconductors", "design": {"base": "Zn", "second": "Ga", "second_percent": 5, "third": "In", "third_percent": 30, "fourth": null, "fourth_percent": 0}, "nominal_atomic_percent": {"Ga": 2.3, "In": 13.79, "O": 54.02, "Zn": 29.89}, "method": "One cell of this glass, which learned potentials quenched from the melt and DFT then relaxed. One cell's values scatter about the glass's. Springs kept the hot anions from pairing. So fast a quench leaves more disorder than a real glass has, and the composition may really crystallise or unmix. VASP then calculated the cells in r²SCAN+rVV10 at one k-point, without spin. A learned potential proposes how the ions follow a strain or a field, and directions in which it slides are pinned. That can leave one cell's modulus a fifth too high. The moduli are Voigt's averages, an upper bound. Neighbours are counted within 1.32 times the cation's usual distance to its three nearest anions, and their means are over the cations. The mean bond length averages each kind of bond's median. The formation energy is from the elements' crystals and molecules, with no correction. The electrons' responses are plain r²SCAN's. The spectrum is of independent electrons on a finer mesh, with the empty bands raised by HSE06's shift. Tauc's line is fitted where α is 30,000 to 200,000 per cm, and no gap is given where it ends well below the cells' lowest transitions. The index is at 633 nm, from ε∞ in a finite field, with that spectrum's dispersion.", "check_against_measurements": {"summary": "Against measurements on dense films and bulk glasses of oxides and oxynitrides, this method's mean error, and its root-mean-square error in a change, were: density 1% low and 5% (45 cases); Young's modulus 18% low and 21% (29 cases); index 1% high and 3% (34 cases); dielectric constant κ 3% low and 37% (76 cases); Tauc gap 13% low and 23% (31 cases, and 1 with no value). Over amorphous materials of all sorts, they were 1% high and 2% for 50 bond lengths, and 1% high and 13% for 53 coordination numbers. No formation energy or thermal conductivity was compared.", "properties": {"density": {"bar": "met", "least_change_taken_as_resolved": "12%"}, "Young's modulus": {"bar": "missed, with an error in a change of 21% (23% among films), against a bar of 11% and 64% for predicting no change", "least_change_taken_as_resolved": "26%"}, "refractive index": {"bar": "missed, with an error in a change of 4.1% among films, against a bar of 3.5% and 19% for predicting no change", "least_change_taken_as_resolved": "7%"}, "dielectric constant κ": {"bar": "missed, with an error in a change of 37% (45% among films), against a bar of 15% and 90% for predicting no change", "least_change_taken_as_resolved": "57%"}, "mean bond length": {"bar": "missed, with an error in a change of 2.7% among films, against a bar of 2% and 22% for predicting no change", "least_change_taken_as_resolved": "4%"}, "mean coordination number": {"bar": "missed, with an error in a change of 13% (15% among films), against a bar of 10% and 69% for predicting no change", "least_change_taken_as_resolved": "17%"}}}, "atoms_in_the_cell": {"Ga": 3, "In": 13, "O": 53, "Zn": 29}, "density_g_per_cm3": 5.948, "youngs_modulus_gpa": 86.126, "mean_coordination": 4.511, "mean_bond_length_angstrom": 2.035, "formation_energy_ev_per_atom": -1.66, "bulk_modulus_gpa": 93.917, "shear_modulus_gpa": 31.966, "failures": [], "structure_from_the_learned_potential": {"cubic_cell_side_angstrom": 10.781, "positions_angstrom": {"Ga": [[9.376, 3.937, 10.374], [2.281, 7.976, 1.088], [0.741, 0.238, 1.957]], "In": [[6.862, 6.179, 0.467], [4.87, 9.336, 6.369], [7.954, 0.447, 6.335], [7.446, 8.521, 8.68], [3.471, 0.115, 0.749], [2.4, 1.45, 7.095], [2.4, 9.899, 4.216], [5.928, 0.788, 3.567], [10.733, 2.017, 4.737], [5.92, 4.853, 3.381], [3.107, 2.35, 3.699], [4.515, 3.87, 8.966], [8.473, 4.68, 5.769]], "O": [[1.098, 5.486, 7.834], [3.118, 4.439, 10.299], [1.346, 0.929, 3.604], [8.75, 8.301, 4.13], [0.766, 8.327, 7.599], [9.182, 7.405, 9.175], [6.403, 3.752, 9.792], [5.194, 1.101, 0.006], [2.418, 3.882, 2.482], [5.447, 4.461, 1.415], [6.32, 9.731, 2.386], [8.46, 1.682, 7.897], [10.293, 2.892, 2.741], [3.873, 7.773, 7.55], [4.024, 4.872, 7.271], [1.908, 9.571, 2.025], [8.773, 9.486, 7.066], [4.839, 5.622, 4.909], [0.48, 9.135, 4.706], [2.131, 2.894, 5.482], [1.198, 2.497, 8.633], [3.93, 0.605, 2.823], [7.024, 1.641, 1.984], [7.86, 4.486, 3.843], [10.279, 3.65, 5.94], [6.468, 7.755, 6.716], [4.045, 8.573, 4.235], [0.267, 4.537, 0.158], [1.597, 1.392, 0.827], [8.572, 7.714, 1.08], [10.528, 6.113, 2.841], [2.922, 0.039, 9.448], [9.276, 4.267, 8.564], [9.163, 2.176, 0.01], [8.499, 4.968, 0.849], [9.433, 6.471, 6.087], [1.65, 6.193, 4.983], [7.776, 10.09, 10.185], [2.934, 6.634, 2.204], [0.871, 7.536, 0.077], [6.144, 6.848, 2.372], [6.07, 7.182, 9.672], [4.353, 2.143, 7.721], [3.937, 8.717, 0.514], [6.185, 10.75, 5.439], [5.108, 2.808, 4.245], [10.523, 10.347, 9.972], [0.332, 0.883, 6.589], [8.929, 0.895, 4.556], [6.763, 4.092, 6.696], [9.756, 10.626, 2.019], [3.212, 10.645, 5.994], [5.607, 9.8, 8.356]], "Zn": [[4.764, 0.647, 8.891], [3.418, 6.76, 4.42], [4.931, 3.621, 6.033], [6.618, 10.734, 0.756], [7.487, 3.355, 8.3], [5.2, 6.319, 6.832], [3.588, 4.996, 1.245], [2.15, 7.066, 7.45], [8.927, 1.736, 1.939], [8.142, 7.968, 5.884], [9.271, 9.378, 0.499], [1.454, 4.38, 9.373], [10.036, 6.202, 7.97], [0.047, 9.742, 6.623], [7.583, 8.161, 2.685], [0.956, 3.179, 1.348], [9.62, 9.972, 3.912], [9.307, 4.606, 2.654], [0.084, 8.51, 9.336], [1.402, 4.593, 6.126], [1.496, 5.459, 3.122], [6.126, 2.782, 0.671], [10.16, 6.543, 0.886], [10.59, 7.226, 4.559], [1.17, 0.839, 9.705], [10.28, 2.605, 7.666], [8.954, 0.719, 9.527], [4.875, 8.356, 2.399], [4.514, 8.374, 9.362]]}}, "structure_relaxed_by_dft": {"cubic_cell_side_angstrom": 10.747, "positions_angstrom": {"Ga": [[9.331, 3.916, 10.351], [2.279, 7.96, 1.078], [0.735, 0.239, 1.944]], "In": [[6.805, 6.101, 0.45], [4.859, 9.27, 6.313], [7.905, 0.451, 6.315], [7.412, 8.473, 8.643], [3.458, 0.161, 0.684], [2.411, 1.4, 7.137], [2.391, 9.869, 4.202], [5.922, 0.78, 3.539], [10.699, 2.012, 4.732], [5.901, 4.815, 3.391], [3.112, 2.323, 3.706], [4.469, 3.87, 8.953], [8.437, 4.68, 5.79]], "O": [[1.094, 5.475, 7.822], [3.079, 4.345, 10.325], [1.343, 0.931, 3.596], [8.72, 8.269, 4.105], [0.816, 8.326, 7.557], [9.154, 7.387, 9.138], [6.366, 3.821, 9.777], [5.196, 1.114, 10.709], [2.409, 3.873, 2.519], [5.408, 4.424, 1.43], [6.303, 9.683, 2.369], [8.383, 1.707, 7.869], [10.272, 2.881, 2.74], [3.879, 7.743, 7.499], [3.927, 4.878, 7.279], [1.898, 9.536, 2.024], [8.741, 9.473, 7.061], [4.806, 5.569, 4.913], [0.476, 9.113, 4.687], [2.158, 2.858, 5.502], [1.198, 2.523, 8.605], [3.933, 0.612, 2.764], [7.009, 1.624, 1.957], [7.834, 4.444, 3.871], [10.242, 3.646, 5.921], [6.464, 7.71, 6.687], [4.043, 8.557, 4.231], [0.243, 4.566, 0.183], [1.602, 1.397, 0.811], [8.542, 7.633, 1.057], [10.506, 6.098, 2.843], [2.911, 0.148, 9.307], [9.238, 4.264, 8.535], [9.184, 2.138, 10.742], [8.402, 4.866, 0.885], [9.423, 6.457, 6.075], [1.659, 6.185, 5.017], [7.749, 10.031, 10.137], [2.945, 6.635, 2.218], [0.885, 7.493, 0.051], [6.107, 6.801, 2.362], [6.032, 7.138, 9.633], [4.389, 2.174, 7.66], [3.912, 8.736, 0.463], [6.161, 10.695, 5.402], [5.117, 2.78, 4.243], [10.494, 10.295, 9.942], [0.325, 0.891, 6.592], [8.882, 0.909, 4.535], [6.669, 4.245, 6.725], [9.712, 10.575, 2.0], [3.23, 10.635, 5.953], [5.615, 9.766, 8.293]], "Zn": [[4.823, 0.664, 8.808], [3.424, 6.745, 4.419], [4.85, 3.591, 6.037], [6.596, 10.684, 0.739], [7.428, 3.386, 8.275], [5.251, 6.226, 6.84], [3.566, 4.988, 1.272], [2.162, 7.025, 7.342], [8.904, 1.728, 1.938], [8.134, 7.948, 5.864], [9.236, 9.31, 0.492], [1.436, 4.397, 9.362], [10.014, 6.176, 7.951], [0.028, 9.717, 6.605], [7.556, 8.1, 2.662], [0.964, 3.188, 1.351], [9.576, 9.943, 3.892], [9.272, 4.595, 2.668], [0.106, 8.473, 9.281], [1.45, 4.55, 6.146], [1.5, 5.44, 3.161], [6.113, 2.777, 0.664], [10.15, 6.504, 0.879], [10.565, 7.21, 4.557], [1.118, 0.872, 9.672], [10.239, 2.602, 7.645], [8.914, 0.694, 9.47], [4.854, 8.322, 2.381], [4.487, 8.346, 9.304]]}}, "run_times": ["melt and quench on the learned potential PET-MAD-S 1.6, 6 runs (98 to 100 atoms): 4,355 to 5,673 s each on 4 vCPUs (Intel Xeon).", "r²SCAN+rVV10 relaxation in VASP, 6 runs (98 to 100 atoms): 714 to 4,183 s each on 16 vCPUs (AMD EPYC, Intel Xeon).", "r²SCAN response to a field in VASP, 4 runs (98 to 100 atoms): 1,656 to 3,720 s each on 16 vCPUs (AMD EPYC, Intel Xeon).", "r²SCAN+rVV10 force constants in VASP, 4 runs (98 to 100 atoms): 1,214 to 2,255 s each on 16 vCPUs (AMD EPYC).", "r²SCAN+rVV10 elastic constants in VASP, 6 runs (98 to 100 atoms): 2,132 to 3,440 s each on 16 vCPUs (AMD EPYC, Intel Xeon).", "HSE06 levels in VASP, 4 runs (98 to 100 atoms): 218 to 446 s each on 16 vCPUs (AMD EPYC, Intel Xeon).", "r²SCAN optical spectrum in VASP, 4 runs (98 to 100 atoms): 1,076 to 3,484 s each on 16 vCPUs (AMD EPYC, Intel Xeon).", "r²SCAN response to a field in VASP (again, by damped steps, as the Born charges had missed their sum rule), 2 runs (98 to 100 atoms): 4,368 to 4,406 s each on 16 vCPUs (AMD EPYC)."]}